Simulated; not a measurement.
{"formula": "Cd(C4H3N2Cl)2(SCN)2", "space_group": "P-1", "property": "band gap", "method": {"name": "HSE06, without phonons or spin–orbit coupling, but for the values that name the coupling", "program": "dft", "known_error": "In our tests on 150 semiconductors to which it gave 1 to 4 eV, HSE06 missed the measured gap by 0.3 eV on average, and was up to about 1 eV too narrow in ionic ones."}, "notes": ["Coordinates of k are in the reciprocal axes of the conventional cell."], "values": {"band_gap_eV": 3.49, "gap_type": "direct", "valence_top_at": "zone-boundary point k = (0.5, 0, 0)", "conduction_bottom_at": "zone-boundary point k = (0.5, 0, 0)", "least_direct_gap_eV": 3.49, "band_gap_with_spin_orbit_eV": 3.49}, "structure": {"cell": {"a": 5.637, "b": 6.65, "c": 11.056, "alpha": 77.33, "beta": 81.14, "gamma": 73.01}, "sites": [["Cd", "1a", 0, 0, 0], ["C", "2i", 0.0388, 0.5843, 0.2246], ["C", "2i", 0.1152, 0.4401, 0.3325], ["C", "2i", 0.3053, 0.7703, 0.2501], ["C", "2i", 0.3727, 0.6264, 0.3586], ["C", "2i", 0.406, 0.2247, 0.066], ["N", "2i", 0.1356, 0.75, 0.1848], ["N", "2i", 0.2438, 0.2086, 0.0167], ["N", "2i", 0.2756, 0.4604, 0.4006], ["H", "2i", 0.0957, 0.4337, 0.8299], ["H", "2i", 0.3858, 0.9037, 0.2163], ["H", "2i", 0.5052, 0.6459, 0.4138], ["S", "2i", 0.3717, 0.7559, 0.8627], ["Cl", "2i", -0.0048, 0.2205, 0.3795]], "relaxed_in": "r²SCAN+rVV10", "starting_structure": "a measured one from the Crystallography Open Database"}, "ground_state": {"method": "r²SCAN+rVV10", "program": "dft", "energy_above_hull_meV_per_atom": 349, "band_gap_eV": 2.6, "magnetic_order": "none"}, "notes_on_the_results": {"notes": ["The valence bands are as high at the zone-boundary point k = (0.5, 0, 0.5), to within 0.01 eV.", "Spin–orbit coupling doesn't change the gap in r²SCAN on this structure, and so is taken not to change HSE06's.", "The remaining notes are on the crystal's structure and ground state.", "Its volume ends 5% smaller than in the measured structure from which it began. The calculation leaves out thermal and zero-point expansion."]}, "run_times": {"this_property": ["HSE06 single point with band energies (27 atoms, 24 k-points, bands at 5 k-points): 32 s on 16 vCPUs (AMD EPYC).", "r²SCAN single point (27 atoms, 24 k-points): 11 s on 4 vCPUs (AMD EPYC).", "r²SCAN single point (27 atoms, 120 k-points): 18 s on 16 vCPUs (AMD EPYC).", "r²SCAN single point with band energies, 2 runs (27 atoms, 24 k-points): 9 s (bands at 51 k-points) and 12 s (bands at 107 k-points) on 16 vCPUs (AMD EPYC).", "r²SCAN+SOC single point with band energies (27 atoms, 24 k-points, with a search for the band edges over many further k-points): 16 s on 16 vCPUs (AMD EPYC).", "Together these used 24 vCPU-minutes.", "Of these, the runs added for a study of the band edges with spin–orbit coupling (methods run: r²SCAN, r²SCAN+SOC) used 15 vCPU-minutes.", "A calculation may also rest on runs that weren't added for it."]}}